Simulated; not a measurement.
{"formula": "Y2AuZn", "space_group": "P4/mmm", "property": "orbital make-up of the electronic states", "method": {"name": "r²SCAN, with Löwdin's projections of the states", "program": "our DFT code", "known_error": "In our tests on 61 crystals, our DFT code and VASP agreed within 0.05 eV on a centre and 1 point on a share nine times in ten, but another choice of orbitals often changes a share by 10 to 60% of itself, and typically moves a centre by 0.1 eV, or by 0.3 for an early metal's d and 0.7 for a metal's p."}, "notes": ["Our DFT code projects the states on free atoms' orbitals, made orthogonal by Löwdin's method, and our own script averages over energy, so counts and shares are approximate.", "A shell's centre is the mean energy of the middle 80% of its filled states, over all its element's atoms, and its marks are the means around their 10% and 90% points. Its count includes its share of the bonds, so a formally empty shell has one too.", "In our tests against measurement (in arXiv:1505.05245 and arXiv:2007.11150), r²SCAN put the d states of Zn and Cd 1.6 to 3.2 eV too high.", "Energies are from the Fermi level, and states are counted down to −12 eV, or −17 for Y 4d and Zn 3d. A shell may have gaps between its marks, so its centre is a mean and needn't be a level. Weight in a distant band can pull a mark far out, and the centre too.", "Densities of states are of both spins, and are converged to about 5%, except beside narrow peaks and in dips. Those at the Fermi level are averaged over about 0.1 eV, so beside a steep edge they take in its tail.", "The rest of the states lies in shells that aren't named, such as most elements' outer s, or in no orbital, as between the atoms. Most metals' empty p shells aren't projected on, so their neighbours' counts and shares take in part of that weight.", "The d shell of Y is wide enough to take in part of the neighbours' states, so its weight in the filled states and at the Fermi level can be too high.", "These states are calculated without spin–orbit coupling, which would split Au 5d."], "structure": {"cell": {"a": 5.038, "c": 3.594}, "sites": [["Y", "2e", 0, 0.5, 0.5], ["Au", "1a", 0, 0, 0], ["Zn", "1c", 0.5, 0.5, 0]], "relaxed_in": "r²SCAN", "starting_structure": "a calculated one from the Alexandria database"}, "values": {"filled_shells": {"Y 4d": {"electrons_per_atom": 2.3, "centre_eV": -2.19, "lower_mark_eV": -5.4, "upper_mark_eV": -0.3}, "Au 5d": {"electrons_per_atom": 9.6, "centre_eV": -5.07, "lower_mark_eV": -5.5, "upper_mark_eV": -4.3}, "Zn 3d": {"electrons_per_atom": 9.9, "centre_eV": -7.33, "lower_mark_eV": -7.4, "upper_mark_eV": -7.3}}, "states_at_the_fermi_level_per_eV_per_atom": 0.53, "mean_states_per_eV_per_atom_in_ranges_from_the_fermi_level": {"−1.5 to 0 eV": 0.62, "−0.3 to 0 eV": 0.52, "0 to 0.3 eV": 0.46, "0 to 1.5 eV": 0.77}, "shares_at_the_fermi_level_percent": {"Y 4d": 63, "Au 5d": 3, "the rest": 33}, "states_at_the_fermi_level_per_eV_per_atom_of_its_element": {"Y 4d": 0.67, "Au 5d": 0.069, "Zn 3d": 0.01}}, "ground_state": {"method": "r²SCAN", "program": "our DFT code", "energy_above_hull_meV_per_atom": 17, "magnetic_order": "none"}, "notes_on_the_results": {"notes": ["Within 1.5 eV of the Fermi level the density of states, per eV and atom and averaged over about 0.1 eV, is highest (1.69) at +0.60 eV. It stays above half of that from +0.43 to +0.72 eV. Within 1.5 eV of the Fermi level it is lowest (0.22) at +0.95 eV."]}, "run_times": {"this_property": ["Our DFT code, r²SCAN single point with density of states (4 atoms, 490 k-points, 3,042-point k-mesh for the density of states): 18 s on 4 vCPUs (AMD EPYC)."]}}